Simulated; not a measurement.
{"material": "amorphous Hf₀.₅Mg₀.₅O₁.₂₉N₀.₁₄ on 3C-SiC", "family": "amorphous insulators on silicon, germanium and other cubic channels", "design": {"channel": "3C-SiC", "host": "Mg", "guest": "Hf", "share": 0.5, "nitrogen": 0.1}, "what": "one periodic stack of amorphous Hf₀.₅Mg₀.₅O₁.₂₉N₀.₁₄ and 3C-SiC(001), with two interfaces", "formula": "Hf19Mg19C60N8O65Si70", "method": "A stack is periodic, with two abrupt interfaces on 3C-SiC(001), and has no native oxide, interlayer, hydrogen or fixed charge. Both of the channel's faces end in Si. The insulator has just enough extra anions to take the electrons of the faces' cut bonds. The insulator was melted and quenched between the faces by the learned potential PET-MAD, with every mass set to 25 u, under restraints that keep the channel whole, its back bonds free of anions, the anions apart and the film unpolarised. Then r²SCAN relaxed it for up to about eight steps at one k-point, with the channel's inner planes held, and lined up the two sides by the potentials at their atoms. The insulator's edges are medians over 6 cells of the glass alone, which PET-MAD quenched and r²SCAN relaxed. They are from PBE0 with 1/ε∞ of exact exchange, in one snapshot of PET-MAD's zero-point and 300 K vibrations. The channel's edges are HSE06's at r²SCAN's lattice, with the valence edge raised as spin–orbit coupling raises r²SCAN's. The code is our DFT code, but for the channel's lattice and spin–orbit shift and the glass's ε∞, which are VASP's.", "check_against_measurements": {"summary": "This method failed its check, against internal photoemission from one group on 12 channels and photoemission from seven groups on silicon. Between channels, a change in the insulator's conduction edge over the channel's valence edge was 0.68 eV off (root mean square), where 0.5 was allowed and predicting no change gives 0.70. A change of insulator was 0.69 eV off for electrons, against 0.64, and 0.87 for holes, against 0.92. Without silica, both were about twice as far off as predicting no change. Against internal photoemission, the conduction edges of insulators other than silica lay 0.5 eV too low on silicon, on average, and 0.5 eV too high on germanium. Barriers for holes were 0.7 eV too high on average, and Al₂O₃'s and HfO₂'s on silicon 0.9 to 2.3 eV too high. Nine of the alloy channels weren't compared, SiGe among them. The channel's gap, which the barrier for electrons subtracts, is unchecked, as are the density, the permittivity and the bonds.", "properties": {}}, "caveats": ["The potential feels no long-range field, and it sets where the ions near the interface end up, and so the interface's dipole. Melting eight pairs again in r²SCAN moved their mean barriers by up to 0.7 eV, and the standard errors leave that out.", "A stack has a gap if r²SCAN gives it over 0.3 eV at its one k-point. The others are averaged in, and the mean is unsound if they are the majority.", "By our own rule, a cell is partly crystallised if its cations' strongest Bragg peak is over half a perfect crystal's. Glassy ones have 0.15 to 0.4 of it, and some lie between.", "The hybrid's gaps of these glasses can miss those of real films by about 2 eV either way. Silica's is 9.9 eV against a measured 8.9 (Afanas'ev and Stesmans, 2000)."], "this_stack": {"electron_barrier_ev": 2.231, "hole_barrier_ev": 0.838, "r2scan_gap_at_one_k_point_ev": 2.423}, "mean_of_all_stacks": {"electron_barrier_ev": 2.402, "hole_barrier_ev": 0.667, "percent_with_a_gap": 100.0}, "partly_crystallised": false, "strongest_bragg_peak_of_the_cations": 0.264, "mean_atom_of_the_channel_faces": {"bonds_to_insulator_anions": 2.05, "bonds_to_insulator_cations": 0.0, "bonds_along_the_face": 0.0, "share_with_under_four_bonds": 0.0}, "largest_force_left_ev_angstrom": 0.118, "quench_ps": 14.7, "structure_from_learned_potential": {"lattice_angstrom": [[8.708, 4.354, 0.0], [-4.354, 8.708, 0.0], [0.0, 0.0, 29.466]], "sites_fractional": [["Si", 0.0012, 0.9968, 0.4426], ["Si", 0.2806, 0.0983, 0.4433], ["Si", 0.232, 0.3905, 0.4514], ["Si", 0.5112, 0.5058, 0.4387], ["Si", 0.421, 0.8192, 0.4488], ["Si", 0.7141, 0.9041, 0.4394], ["Si", 0.587, 0.1967, 0.4375], ["Si", 0.8752, 0.2945, 0.4427], ["Si", 0.7891, 0.5956, 0.4378], ["Si", 0.0769, 0.6806, 0.4469], ["C", 0.2503, 0.2507, 0.4066], ["C", 0.3506, 0.951, 0.4082], ["C", 0.4512, 0.661, 0.4088], ["C", 0.5478, 0.3508, 0.4034], ["C", 0.6488, 0.0492, 0.4044], ["C", 0.7497, 0.7503, 0.4042], ["C", 0.8442, 0.4448, 0.4047], ["C", 0.9453, 0.1505, 0.4072], ["C", 0.0494, 0.8404, 0.4085], ["C", 0.1482, 0.5383, 0.4113], ["Si", 0.0987, 0.2024, 0.3702], ["Si", 0.2002, 0.8961, 0.3708], ["Si", 0.2972, 0.601, 0.3719], ["Si", 0.3957, 0.2994, 0.3682], ["Si", 0.4964, 0.9988, 0.3686], ["Si", 0.5979, 0.7028, 0.3684], ["Si", 0.698, 0.3982, 0.367], ["Si", 0.7999, 0.1007, 0.3681], ["Si", 0.9024, 0.7983, 0.3686], ["Si", 0.0015, 0.4952, 0.3702], ["C", 0.15, 0.05, 0.3325], ["C", 0.45, 0.15, 0.3325], ["C", 0.35, 0.45, 0.3325], ["C", 0.65, 0.55, 0.3325], ["C", 0.55, 0.85, 0.3325], ["C", 0.85, 0.95, 0.3325], ["C", 0.75, 0.25, 0.3325], ["C", 0.05, 0.35, 0.3325], ["C", 0.95, 0.65, 0.3325], ["C", 0.25, 0.75, 0.3325], ["Si", 0.0, 0.0, 0.2955], ["Si", 0.3, 0.1, 0.2955], ["Si", 0.2, 0.4, 0.2955], ["Si", 0.5, 0.5, 0.2955], ["Si", 0.4, 0.8, 0.2955], ["Si", 0.7, 0.9, 0.2955], ["Si", 0.6, 0.2, 0.2955], ["Si", 0.9, 0.3, 0.2955], ["Si", 0.8, 0.6, 0.2955], ["Si", 0.1, 0.7, 0.2955], ["C", 0.25, 0.25, 0.2586], ["C", 0.35, 0.95, 0.2586], ["C", 0.45, 0.65, 0.2586], ["C", 0.55, 0.35, 0.2586], ["C", 0.65, 0.05, 0.2586], ["C", 0.75, 0.75, 0.2586], ["C", 0.85, 0.45, 0.2586], ["C", 0.95, 0.15, 0.2586], ["C", 0.05, 0.85, 0.2586], ["C", 0.15, 0.55, 0.2586], ["Si", 0.1, 0.2, 0.2216], ["Si", 0.2, 0.9, 0.2216], ["Si", 0.3, 0.6, 0.2216], ["Si", 0.4, 0.3, 0.2216], ["Si", 0.5, 1.0, 0.2216], ["Si", 0.6, 0.7, 0.2216], ["Si", 0.7, 0.4, 0.2216], ["Si", 0.8, 0.1, 0.2216], ["Si", 0.9, 0.8, 0.2216], ["Si", 1.0, 0.5, 0.2216], ["C", 0.15, 0.05, 0.1847], ["C", 0.45, 0.15, 0.1847], ["C", 0.35, 0.45, 0.1847], ["C", 0.65, 0.55, 0.1847], ["C", 0.55, 0.85, 0.1847], ["C", 0.85, 0.95, 0.1847], ["C", 0.75, 0.25, 0.1847], ["C", 0.05, 0.35, 0.1847], ["C", 0.95, 0.65, 0.1847], ["C", 0.25, 0.75, 0.1847], ["Si", 0.0, 0.0, 0.1478], ["Si", 0.3, 0.1, 0.1478], ["Si", 0.2, 0.4, 0.1478], ["Si", 0.5, 0.5, 0.1478], ["Si", 0.4, 0.8, 0.1478], ["Si", 0.7, 0.9, 0.1478], ["Si", 0.6, 0.2, 0.1478], ["Si", 0.9, 0.3, 0.1478], ["Si", 0.8, 0.6, 0.1478], ["Si", 0.1, 0.7, 0.1478], ["C", 0.25, 0.25, 0.1108], ["C", 0.35, 0.95, 0.1108], ["C", 0.45, 0.65, 0.1108], ["C", 0.55, 0.35, 0.1108], ["C", 0.65, 0.05, 0.1108], ["C", 0.75, 0.75, 0.1108], ["C", 0.85, 0.45, 0.1108], ["C", 0.95, 0.15, 0.1108], ["C", 0.05, 0.85, 0.1108], ["C", 0.15, 0.55, 0.1108], ["Si", 0.1026, 0.2006, 0.0731], ["Si", 0.2009, 0.904, 0.074], ["Si", 0.2968, 0.6008, 0.0744], ["Si", 0.3954, 0.2982, 0.0718], ["Si", 0.5032, 0.001, 0.0722], ["Si", 0.601, 0.7013, 0.075], ["Si", 0.6986, 0.3978, 0.0742], ["Si", 0.7975, 0.0975, 0.0728], ["Si", 0.9006, 0.7998, 0.0754], ["Si", 0.9997, 0.5009, 0.0753], ["C", 0.1544, 0.0544, 0.0346], ["C", 0.45, 0.1484, 0.0327], ["C", 0.3377, 0.4506, 0.0342], ["C", 0.6481, 0.5506, 0.039], ["C", 0.557, 0.8479, 0.0353], ["C", 0.854, 0.9455, 0.0372], ["C", 0.7447, 0.247, 0.0335], ["C", 0.0462, 0.353, 0.0375], ["C", 0.9491, 0.65, 0.0385], ["C", 0.2515, 0.7525, 0.0393], ["Si", 0.0021, 0.9997, 0.0002], ["Si", 0.3103, 0.0755, 0.9934], ["Si", 0.174, 0.4237, 0.9966], ["Si", 0.4918, 0.5148, 0.0035], ["Si", 0.4018, 0.7965, 0.0011], ["Si", 0.717, 0.8739, 0.9994], ["Si", 0.5851, 0.2282, 0.9954], ["Si", 0.9002, 0.2988, 0.0013], ["Si", 0.8025, 0.5858, 0.0038], ["Si", 0.0959, 0.7193, 0.0039], ["O", 0.8502, 0.2253, 0.5618], ["Mg", 0.7237, 0.6955, 0.7925], ["O", 0.5875, 0.4306, 0.714], ["Mg", 0.5189, 0.5427, 0.5846], ["O", 0.8471, 0.6321, 0.8411], ["Hf", 0.8074, 0.7224, 0.5866], ["O", 0.5146, 0.6638, 0.8054], ["O", 0.7956, 0.9252, 0.5976], ["O", 0.5438, 0.3828, 0.9759], ["O", 0.6696, 0.8688, 0.8762], ["O", 0.5242, 0.0792, 0.557], ["O", 0.3252, 0.2265, 0.7795], ["Mg", 0.8489, 0.908, 0.6611], ["O", 0.8254, 0.6247, 0.7403], ["O", 0.4454, 0.1509, 0.4681], ["O", 0.0978, 0.7095, 0.889], ["Mg", 0.6982, 0.6392, 0.6902], ["Mg", 0.0464, 0.6455, 0.8284], ["O", 0.668, 0.8859, 0.7878], ["O", 0.0991, 0.0162, 0.5641], ["O", 0.1453, 0.5825, 0.9748], ["Mg", 0.4467, 0.1763, 0.6325], ["N", 0.3438, 0.7082, 0.6984], ["O", 0.8494, 0.4455, 0.9745], ["O", 0.8508, 0.684, 0.6492], ["Mg", 0.7134, 0.0977, 0.5836], ["O", 0.0833, 0.0225, 0.8901], ["O", 0.345, 0.4623, 0.9121], ["Hf", 0.45, 0.582, 0.8696], ["O", 0.2277, 0.2365, 0.8624], ["O", 0.7156, 0.3691, 0.7983], ["N", 0.2147, 0.3035, 0.5012], ["O", 0.7214, 0.2461, 0.4678], ["Mg", 0.1927, 0.3501, 0.6264], ["Hf", 0.352, 0.096, 0.7293], ["O", 0.9193, 0.637, 0.4695], ["N", 0.3452, 0.9214, 0.9666], ["O", 0.2498, 0.5709, 0.8275], ["Mg", 0.5033, 0.8856, 0.5389], ["O", 0.5793, 0.7423, 0.5772], ["Hf", 0.403, 0.2448, 0.5343], ["Mg", 0.7408, 0.3663, 0.5271], ["O", 0.876, 0.376, 0.6813], ["O", 0.6419, 0.2182, 0.634], ["O", 0.3517, 0.8355, 0.4982], ["O", 0.2914, 0.177, 0.9501], ["Mg", 0.0159, 0.543, 0.5327], ["O", 0.1525, 0.048, 0.7229], ["Mg", 0.1467, 0.5212, 0.9068], ["Mg", 0.0155, 0.1886, 0.7072], ["Mg", 0.1366, 0.8503, 0.7193], ["O", 0.3516, 0.4736, 0.7539], ["O", 0.1131, 0.3573, 0.9487], ["Mg", 0.1224, 0.6962, 0.627], ["O", 0.5453, 0.3801, 0.5449], ["O", 0.8045, 0.5171, 0.5658], ["O", 0.7591, 0.7197, 0.9713], ["Hf", 0.3325, 0.6826, 0.7683], ["O", 0.7195, 0.974, 0.9576], ["N", 0.0534, 0.8569, 0.9703], ["N", 0.5144, 0.0989, 0.8591], ["O", 0.0625, 0.3632, 0.7546], ["Hf", 0.5075, 0.9069, 0.8299], ["O", 0.9517, 0.1529, 0.9724], ["O", 0.654, 0.5438, 0.468], ["O", 0.8314, 0.083, 0.7032], ["O", 0.4534, 0.3861, 0.8393], ["O", 0.9469, 0.3462, 0.4888], ["Hf", 0.1945, 0.8708, 0.9119], ["O", 0.0686, 0.1874, 0.6426], ["Hf", 0.805, 0.4224, 0.8537], ["O", 0.4521, 0.6536, 0.9742], ["O", 0.6378, 0.8508, 0.6825], ["Hf", 0.9909, 0.5215, 0.7181], ["Hf", 0.0483, 0.2237, 0.8992], ["O", 0.1514, 0.6718, 0.4948], ["Mg", 0.6724, 0.9802, 0.733], ["N", 0.1376, 0.0471, 0.4737], ["Hf", 0.1738, 0.0178, 0.6267], ["Hf", 0.458, 0.8009, 0.6479], ["Mg", 0.1725, 0.8335, 0.5372], ["Hf", 0.7047, 0.2552, 0.6945], ["O", 0.0586, 0.8713, 0.6589], ["O", 0.0123, 0.7146, 0.5699], ["O", 0.2855, 0.8218, 0.6013], ["Mg", 0.8917, 0.3724, 0.6102], ["O", 0.3431, 0.2757, 0.6823], ["O", 0.1093, 0.6879, 0.7604], ["N", 0.0229, 0.4059, 0.8558], ["O", 0.8313, 0.2193, 0.8853], ["O", 0.0646, 0.3903, 0.5758], ["O", 0.5725, 0.1744, 0.9425], ["Hf", 0.2016, 0.3728, 0.8082], ["Hf", 0.3944, 0.4923, 0.6815], ["O", 0.3766, 0.7907, 0.8741], ["O", 0.1257, 0.5293, 0.6672], ["Hf", 0.057, 0.2105, 0.5391], ["O", 0.6481, 0.5373, 0.8888], ["N", 0.5638, 0.1581, 0.7374], ["Mg", 0.7604, 0.7093, 0.899], ["O", 0.3657, 0.9027, 0.7732], ["O", 0.3518, 0.4703, 0.615], ["O", 0.3816, 0.4602, 0.4685], ["O", 0.376, 0.0045, 0.6612], ["Hf", 0.6872, 0.0656, 0.8977], ["O", 0.852, 0.9508, 0.4684], ["Hf", 0.4073, 0.2537, 0.8961], ["O", 0.5819, 0.8604, 0.4709], ["O", 0.2914, 0.1948, 0.589], ["O", 0.5485, 0.6019, 0.6491], ["Hf", 0.5189, 0.3361, 0.7747]]}, "structure_after_r2scan": {"lattice_angstrom": [[8.708, 4.354, 0.0], [-4.354, 8.708, 0.0], [0.0, 0.0, 29.466]], "sites_fractional": [["Si", 0.9962, 0.9934, 0.4415], ["Si", 0.2763, 0.115, 0.4511], ["Si", 0.2387, 0.3837, 0.4507], ["Si", 0.5106, 0.5074, 0.4396], ["Si", 0.4215, 0.8235, 0.4502], ["Si", 0.7123, 0.9033, 0.4391], ["Si", 0.5984, 0.199, 0.4379], ["Si", 0.8845, 0.2958, 0.4409], ["Si", 0.7909, 0.5964, 0.438], ["Si", 0.0785, 0.6806, 0.4451], ["C", 0.2513, 0.2497, 0.4058], ["C", 0.3488, 0.9565, 0.4111], ["C", 0.4514, 0.662, 0.4092], ["C", 0.5496, 0.3521, 0.4041], ["C", 0.6527, 0.0504, 0.404], ["C", 0.7505, 0.7499, 0.4039], ["C", 0.8461, 0.4464, 0.4042], ["C", 0.947, 0.1488, 0.4059], ["C", 0.0487, 0.8398, 0.4074], ["C", 0.1496, 0.5376, 0.4107], ["Si", 0.1005, 0.2015, 0.3698], ["Si", 0.2023, 0.8984, 0.372], ["Si", 0.2986, 0.601, 0.3722], ["Si", 0.3978, 0.2991, 0.3686], ["Si", 0.4956, 0.0003, 0.3702], ["Si", 0.5977, 0.7031, 0.3689], ["Si", 0.6988, 0.399, 0.3673], ["Si", 0.801, 0.1005, 0.3678], ["Si", 0.9021, 0.7981, 0.3684], ["Si", 0.0025, 0.4958, 0.3701], ["C", 0.15, 0.05, 0.3325], ["C", 0.45, 0.15, 0.3325], ["C", 0.35, 0.45, 0.3325], ["C", 0.65, 0.55, 0.3325], ["C", 0.55, 0.85, 0.3325], ["C", 0.85, 0.95, 0.3325], ["C", 0.75, 0.25, 0.3325], ["C", 0.05, 0.35, 0.3325], ["C", 0.95, 0.65, 0.3325], ["C", 0.25, 0.75, 0.3325], ["Si", 0.0, 0.0, 0.2955], ["Si", 0.3, 0.1, 0.2955], ["Si", 0.2, 0.4, 0.2955], ["Si", 0.5, 0.5, 0.2955], ["Si", 0.4, 0.8, 0.2955], ["Si", 0.7, 0.9, 0.2955], ["Si", 0.6, 0.2, 0.2955], ["Si", 0.9, 0.3, 0.2955], ["Si", 0.8, 0.6, 0.2955], ["Si", 0.1, 0.7, 0.2955], ["C", 0.25, 0.25, 0.2586], ["C", 0.35, 0.95, 0.2586], ["C", 0.45, 0.65, 0.2586], ["C", 0.55, 0.35, 0.2586], ["C", 0.65, 0.05, 0.2586], ["C", 0.75, 0.75, 0.2586], ["C", 0.85, 0.45, 0.2586], ["C", 0.95, 0.15, 0.2586], ["C", 0.05, 0.85, 0.2586], ["C", 0.15, 0.55, 0.2586], ["Si", 0.1, 0.2, 0.2216], ["Si", 0.2, 0.9, 0.2216], ["Si", 0.3, 0.6, 0.2216], ["Si", 0.4, 0.3, 0.2216], ["Si", 0.5, 1.0, 0.2216], ["Si", 0.6, 0.7, 0.2216], ["Si", 0.7, 0.4, 0.2216], ["Si", 0.8, 0.1, 0.2216], ["Si", 0.9, 0.8, 0.2216], ["Si", 1.0, 0.5, 0.2216], ["C", 0.15, 0.05, 0.1847], ["C", 0.45, 0.15, 0.1847], ["C", 0.35, 0.45, 0.1847], ["C", 0.65, 0.55, 0.1847], ["C", 0.55, 0.85, 0.1847], ["C", 0.85, 0.95, 0.1847], ["C", 0.75, 0.25, 0.1847], ["C", 0.05, 0.35, 0.1847], ["C", 0.95, 0.65, 0.1847], ["C", 0.25, 0.75, 0.1847], ["Si", 0.0, 0.0, 0.1478], ["Si", 0.3, 0.1, 0.1478], ["Si", 0.2, 0.4, 0.1478], ["Si", 0.5, 0.5, 0.1478], ["Si", 0.4, 0.8, 0.1478], ["Si", 0.7, 0.9, 0.1478], ["Si", 0.6, 0.2, 0.1478], ["Si", 0.9, 0.3, 0.1478], ["Si", 0.8, 0.6, 0.1478], ["Si", 0.1, 0.7, 0.1478], ["C", 0.25, 0.25, 0.1108], ["C", 0.35, 0.95, 0.1108], ["C", 0.45, 0.65, 0.1108], ["C", 0.55, 0.35, 0.1108], ["C", 0.65, 0.05, 0.1108], ["C", 0.75, 0.75, 0.1108], ["C", 0.85, 0.45, 0.1108], ["C", 0.95, 0.15, 0.1108], ["C", 0.05, 0.85, 0.1108], ["C", 0.15, 0.55, 0.1108], ["Si", 0.1029, 0.2012, 0.073], ["Si", 0.2013, 0.9046, 0.0738], ["Si", 0.2962, 0.6015, 0.0745], ["Si", 0.396, 0.2988, 0.0718], ["Si", 0.5033, 0.0013, 0.0722], ["Si", 0.6013, 0.7014, 0.0753], ["Si", 0.699, 0.3984, 0.0742], ["Si", 0.7983, 0.0978, 0.0729], ["Si", 0.9009, 0.7999, 0.0754], ["Si", 0.0001, 0.5013, 0.0752], ["C", 0.1555, 0.0561, 0.0346], ["C", 0.4516, 0.1495, 0.0328], ["C", 0.338, 0.4517, 0.0349], ["C", 0.6493, 0.5519, 0.0396], ["C", 0.5573, 0.8476, 0.0363], ["C", 0.8549, 0.9459, 0.0379], ["C", 0.7465, 0.2479, 0.0342], ["C", 0.0475, 0.3536, 0.0377], ["C", 0.9497, 0.6507, 0.0388], ["C", 0.2517, 0.7528, 0.0395], ["Si", 0.003, 0.0004, 0.0006], ["Si", 0.3126, 0.0777, 0.9932], ["Si", 0.1761, 0.4249, 0.9973], ["Si", 0.4927, 0.5156, 0.0047], ["Si", 0.403, 0.7968, 0.002], ["Si", 0.7164, 0.8755, 0.0008], ["Si", 0.5887, 0.2291, 0.9961], ["Si", 0.9014, 0.2998, 0.0016], ["Si", 0.8028, 0.5878, 0.0043], ["Si", 0.096, 0.7202, 0.004], ["O", 0.8688, 0.2259, 0.5593], ["Mg", 0.739, 0.7021, 0.7927], ["O", 0.6278, 0.4409, 0.7142], ["Mg", 0.5096, 0.5649, 0.5845], ["O", 0.8603, 0.6334, 0.8415], ["Hf", 0.8317, 0.7237, 0.5855], ["O", 0.5329, 0.6718, 0.8101], ["O", 0.821, 0.9261, 0.5989], ["O", 0.5455, 0.3838, 0.9781], ["O", 0.7007, 0.8757, 0.88], ["O", 0.5598, 0.0695, 0.5528], ["O", 0.3411, 0.2394, 0.7748], ["Mg", 0.873, 0.9043, 0.6619], ["O", 0.8427, 0.6344, 0.7411], ["O", 0.467, 0.1508, 0.469], ["O", 0.1069, 0.7112, 0.8905], ["Mg", 0.7114, 0.6263, 0.6899], ["Mg", 0.0583, 0.6496, 0.8295], ["O", 0.682, 0.8934, 0.7902], ["O", 0.1336, 0.0294, 0.5662], ["O", 0.1472, 0.5833, 0.9754], ["Mg", 0.476, 0.2033, 0.6477], ["N", 0.3612, 0.758, 0.7081], ["O", 0.8516, 0.4474, 0.9754], ["O", 0.8597, 0.6847, 0.6492], ["Mg", 0.7366, 0.0955, 0.5838], ["O", 0.0932, 0.0232, 0.8898], ["O", 0.3577, 0.4587, 0.9128], ["Hf", 0.4662, 0.5797, 0.8719], ["O", 0.2426, 0.2339, 0.8604], ["O", 0.7273, 0.3709, 0.7994], ["N", 0.2483, 0.26, 0.4953], ["O", 0.7341, 0.2529, 0.4681], ["Mg", 0.2312, 0.3561, 0.6188], ["Hf", 0.3735, 0.0686, 0.7421], ["O", 0.923, 0.637, 0.4691], ["N", 0.3486, 0.9226, 0.9679], ["O", 0.2653, 0.5748, 0.8309], ["Mg", 0.5072, 0.8743, 0.5444], ["O", 0.6228, 0.7265, 0.5684], ["Hf", 0.44, 0.2288, 0.5375], ["Mg", 0.7516, 0.3762, 0.5298], ["O", 0.9049, 0.3922, 0.6781], ["O", 0.6728, 0.2193, 0.6354], ["O", 0.357, 0.8404, 0.5007], ["O", 0.2964, 0.1744, 0.9481], ["Mg", 0.0386, 0.5503, 0.5334], ["O", 0.1773, 0.0426, 0.726], ["Mg", 0.1614, 0.5231, 0.907], ["Mg", 0.0519, 0.1949, 0.7101], ["Mg", 0.1556, 0.8402, 0.7155], ["O", 0.3729, 0.4995, 0.7529], ["O", 0.1216, 0.358, 0.949], ["Mg", 0.1759, 0.7068, 0.6194], ["O", 0.5566, 0.3859, 0.5509], ["O", 0.8499, 0.5155, 0.5645], ["O", 0.7607, 0.7231, 0.9722], ["Hf", 0.3437, 0.6977, 0.7757], ["O", 0.7135, 0.9826, 0.9613], ["N", 0.0542, 0.858, 0.9706], ["N", 0.5368, 0.0998, 0.8615], ["O", 0.0831, 0.3743, 0.7545], ["Hf", 0.5336, 0.9032, 0.8372], ["O", 0.9532, 0.1537, 0.9732], ["O", 0.6555, 0.5444, 0.4682], ["O", 0.864, 0.0983, 0.7075], ["O", 0.4624, 0.3876, 0.8374], ["O", 0.9792, 0.341, 0.4831], ["Hf", 0.2025, 0.8729, 0.9128], ["O", 0.1025, 0.2034, 0.6447], ["Hf", 0.8197, 0.4243, 0.854], ["O", 0.4534, 0.6539, 0.9754], ["O", 0.6695, 0.8684, 0.687], ["Hf", 0.0052, 0.5334, 0.7188], ["Hf", 0.0654, 0.226, 0.8986], ["O", 0.1584, 0.6794, 0.492], ["Mg", 0.7059, 0.998, 0.7375], ["N", 0.1259, 0.0368, 0.4759], ["Hf", 0.2075, 0.0328, 0.6292], ["Hf", 0.484, 0.8334, 0.6584], ["Mg", 0.1665, 0.8572, 0.5278], ["Hf", 0.7384, 0.2661, 0.6949], ["O", 0.0881, 0.8809, 0.655], ["O", 0.0418, 0.7267, 0.569], ["O", 0.3456, 0.8539, 0.6044], ["Mg", 0.9289, 0.3662, 0.6081], ["O", 0.3577, 0.3387, 0.6739], ["O", 0.1245, 0.6989, 0.7653], ["N", 0.0402, 0.4083, 0.8553], ["O", 0.8487, 0.2273, 0.8866], ["O", 0.0992, 0.3794, 0.5688], ["O", 0.5846, 0.1842, 0.9423], ["Hf", 0.2205, 0.3788, 0.809], ["Hf", 0.3701, 0.5375, 0.6808], ["O", 0.3933, 0.7866, 0.8794], ["O", 0.1536, 0.5845, 0.6765], ["Hf", 0.0676, 0.2002, 0.5336], ["O", 0.6643, 0.5358, 0.8907], ["N", 0.5784, 0.1687, 0.7337], ["Mg", 0.7818, 0.7084, 0.9001], ["O", 0.3781, 0.9134, 0.7882], ["O", 0.3193, 0.5457, 0.6104], ["O", 0.3792, 0.4655, 0.4699], ["O", 0.3985, 0.0311, 0.6706], ["Hf", 0.7077, 0.0736, 0.9008], ["O", 0.8499, 0.9485, 0.468], ["Hf", 0.4203, 0.2531, 0.8949], ["O", 0.5825, 0.8584, 0.4702], ["O", 0.3428, 0.1988, 0.5952], ["O", 0.5415, 0.626, 0.6517], ["Hf", 0.5351, 0.3505, 0.7696]]}, "definitions": "The barrier for holes is the channel's valence edge less the insulator's, and that for electrons is the insulator's conduction edge less the channel's. By our own rule, the glass's valence edge passes over one filled level for every 20 anions, which in oxides usually puts it 0.2 to 0.7 eV under the highest, and with nitrogen can put it further. Its conduction edge passes over up to as many empty levels that are spread over fewer than ten atoms.", "run_times": ["r²SCAN and HSE06 on the channel's crystal in our DFT code (8 atoms): 9 s on 16 vCPUs (AMD EPYC).", "melt, quench and vibrations of the glass with PET-MAD, 6 runs (112 atoms): 1,973 to 2,738 s each on 4 vCPUs (AMD EPYC).", "r²SCAN relaxation of the glass in our DFT code, 6 runs (112 atoms): 167 to 360 s each on 16 vCPUs (AMD EPYC, Intel Xeon).", "levels of the glass in our DFT code, once with HSE06 and twice with dielectric-dependent PBE0, 6 runs (112 atoms): 385 to 897 s each on 16 vCPUs (AMD EPYC, Intel Xeon).", "melt and quench of the insulator on the channel with PET-MAD, 10 runs (241 atoms): 989 to 1,797 s each on 16 vCPUs (AMD EPYC, Intel Xeon).", "r²SCAN relaxation of the stack in our DFT code, 10 runs (241 atoms): 132 to 267 s each on 16 vCPUs (AMD EPYC, Intel Xeon)."]}